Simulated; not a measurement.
{"formula": "Y5Ru2Zn", "space_group": "I4/mcm", "property": "Bader charges", "method": {"name": "r²SCAN, with Bader's analysis of the density", "program": "our DFT code", "known_error": "In our tests on over 100 crystals, our DFT code's and VASP's mean charges of an element differed by 0.01 e in the median, and by about 0.3 e at most, in perchlorates, where our DFT code's match a calculation with all the electrons."}, "notes": ["A Bader charge is not an oxidation state: in a salt it's usually smaller, and in an alloy it also counts how the atoms share the space.", "Our own script averages the atoms' charges, and gives any maximum of the density on a bond between two like atoms of a non-metal or metalloid to those atoms.", "Electrons between the atoms, as in an electride, count as an atom's unless the density has a maximum there."], "caution": "The crystal's structure or ground state is in some doubt; see the notes after the results.", "values": {"mean_charges_e": {"Y": 1.34, "Ru": -2.39, "Zn": -1.9}, "mean_basin_volumes_Å3": {"Y": 19.0, "Ru": 32.3, "Zn": 35.6}}, "structure": {"cell": {"a": 7.682, "c": 13.22}, "sites": [["Y", "4c", 0, 0, 0], ["Y", "16l", 0.1612, 0.6612, 0.1366], ["Ru", "8h", 0.3593, 0.8593, 0], ["Zn", "4a", 0, 0, 0.25]], "relaxed_in": "r²SCAN", "starting_structure": "a calculated one from the Alexandria database"}, "ground_state": {"method": "r²SCAN", "program": "our DFT code", "energy_above_hull_meV_per_atom": 34, "magnetic_order": "none"}, "notes_on_the_results": {"notes": ["The remaining notes are on the crystal's structure and ground state.", "No moments are counted, by the atomic spheres and the net moment, but the run that gives the ground state's energy is spin-polarised, which the real crystal may not be. Its spin density's absolute value adds up to 0.06 μB per atom. Other results here may be for a state without spin."]}, "run_times": {"this_property": ["Our DFT code, r²SCAN single point with Bader charges (16 atoms, 245 k-points, spin-polarised): 39 s on 16 vCPUs (AMD EPYC)."]}}